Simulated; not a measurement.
{"formula": "Mg2Zr", "space_group": "C2/m", "property": "optical response and colour of a metal", "method": {"name": "r²SCAN", "program": "dft", "known_error": "In our tests on 21 metals, its reflectance near 633 nm missed the measured one by 4 percentage points in the median, but by 19 to 28 in copper, TiN and AuAl₂, and in an earlier test by 38 in VN."}, "notes": ["The spectrum is that of independent particles, without local fields or spin–orbit coupling. The free electrons' damping isn't calculated, but taken as 0.1 eV. The transitions between bands are smeared by 0.1 eV, and their lifetimes, which would smooth peaks and dips, are left out.", "A reflectance is a flat surface's at normal incidence, and the colour is that of its mirror reflection in daylight. They and ε are means over polarisations. The film is free-standing and has that mean ε, and the sunlight is AM1.5G. The sphere is far smaller than the wavelength, and a value for a range is a mean over photon energy. The dip is the lowest clear local minimum from 390 to 750 nm, and its place is only rough.", "The lowest plasmon is taken as the first energy at which ε₁ rises through zero with an ε₂ under 2, or under 5 if that zero is sharp. The strongest peak of energy loss can lie far higher. Over 8 eV ε₁ often grazes zero, so the plasmon can be many eV wide, and another zero could have counted. Its energy hasn't been tested against measurement."], "values": {"unscreened_plasma_energy_of_free_electrons_eV": 3.36, "least_unscreened_plasma_energy_over_polarisations_eV": 3.26, "polarisation_of_plasmon_and_onset": "none, as they are those of the mean ε", "lowest_plasmon_eV": 13.04, "interband_onset_eV": null, "reflectance_percent": {"450 nm": 60, "550 nm": 61, "633 nm": 60, "650 nm": 60}, "permittivity_at_633_nm": {"ε1": -3.8, "ε2": 25}, "dip_in_reflectance": {"wavelength_nm": 470, "reflectance_percent": 59}, "interband_ε2": {"0.5 eV": 60, "0.75 eV": 47, "1 eV": 39, "1.25 eV": 37, "1.5 eV": 31, "2 eV": 25, "3 eV": 16, "5 eV": 3.8}, "plasmonic_quality_−ε1/ε2_at_633_nm": 0.15, "colour_CIELAB": {"L*": 82, "a*": -1, "b*": 1, "C*": 1}, "sunlight_absorbed_by_an_opaque_piece_percent": 38, "daylight_through_a_10_nm_film_percent": 18, "width_of_hyperbolic_range_eV": 0.0, "absorption_of_a_small_sphere_in_water_um2_per_um3": {"400 to 700 nm": 13, "700 to 1350 nm": 4.4}, "mean_interband_ε2_from_800_to_2500_nm": 42}, "structure": {"cell": {"a": 10.817, "b": 3.267, "c": 8.035, "beta": 108.89}, "sites": [["Mg", "4i", 0.0149, 0, 0.2855], ["Mg", "4i", 0.316, 0, 0.3844], ["Zr", "4i", 0.3504, 0, 0.9533]], "relaxed_in": "r²SCAN", "starting_structure": "a calculated one from the Alexandria database"}, "ground_state": {"method": "r²SCAN", "program": "dft", "energy_above_hull_meV_per_atom": 25, "magnetic_order": "none"}, "notes_on_the_results": {"notes": ["The free electrons' plasma energy is 3.36 eV (3.5 along b, 3.3 at 26° from a and 3.3 at 45° from c). The mean ε₁ first rises through zero at 0.88 eV, but with an ε₂ of 43 that is too damped to count as a plasmon. The lowest zero that is sharp, or has little loss, is the plasmon at 13.04 eV.", "The mean ε₂ of the transitions between bands is already over 1 at 0.3 eV, the lowest energy that is looked at, so no onset is given. A clear window, in which it stays under 1 just above the plasmon, is looked for only where the plasmon lies under 5 eV.", "At 633 nm, by axis, ε is −9.1 + 28i at 5° from a, −3.9 + 26i along b and 1.5 + 23i nearly perpendicular to the ab plane. Depending on the polarisation, the reflectance runs from 55 to 65%, a contrast of 10 points.", "The absorption of a small sphere of it in water has no strong, clear peak between 0.5 and 5 eV, but rises to 111 μm² per μm³ by 5 eV. The sphere's plasmon needs ε₁ near −3.5 and a small ε₂.", "From 0.64 eV to 2.18 eV, ε₁ is negative for one polarisation and positive for another. But to count as hyperbolic it has to be larger in size than ε₂ in both, and no such range is 0.05 eV wide. Within that stretch it comes nearest at 0.92 eV, where ε is −11 + 47i along b and 13 + 47i at 16° from a."]}, "run_times": {"this_property": ["r²SCAN single point with independent-particle optics (6 atoms, 480 k-points, 240-point k-mesh for the optics, 82 bands, k·p interpolation between the k-points): 52 s on 4 vCPUs (AMD EPYC)."]}}